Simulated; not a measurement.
{"formula": "AgPd2O3", "space_group": "P-3m1", "property": "relaxed structure and formation energy", "method": {"name": "r²SCAN", "program": "dft", "known_error": "On oxides and halides in our tests, it missed measured formation enthalpies by 0.07 eV per atom and volumes by 1% on average. Its competing phases and elements may have used any of our builds. Put on one zero, their energies agreed within 0.13 meV per atom in nine of ten, but about one magnetic run in fifty ended in another state."}, "notes": ["A learned potential took the relaxation's first steps, and DFT finished it. No distortion of lower symmetry was looked for, except any that an order of spins or orbitals brings, so the crystal may be unstable against one.", "The hull is built from a list of measured and predicted phases of these elements, in the same method. Most of those were relaxed by a learned potential and then loosely by DFT, which in a few left the potential's cell as it was.", "In our tests the cohesive energies of 22 transition metals missed by 0.4 eV per atom on average, and a compound carries its elements' errors in proportion.", "A label such as Pd1 counts that element's sites, in the structure's order.", "The formation energy is relative to fcc Ag, fcc Pd (ferromagnetic in r²SCAN, unlike the real metal; the moments lower that metal by about 10 meV per Pd atom) and O₂ molecules.", "Our list of phases has no other structure of this formula, so none was compared.", "r²SCAN puts Cu's and Ag's filled d levels too high, so such a compound's gap is typically 0.8 to 1.5 eV too narrow, and can close."], "caution": "Some of these results are doubtful; see the notes after them.", "values": {"formation_energy_eV_per_atom": -0.433, "energy_above_hull_meV_per_atom": 54, "cohesive_energy_eV_per_atom": 3.7, "band_gap_eV": 0.21, "gap_is_direct": false, "least_direct_gap_eV": 0.45, "density_g_per_cm3": 7.66, "volume_Å3_per_atom": 13.33, "magnetic_order": "none", "dimensions_of_bonding": 3, "is_polar": false, "nearest_neighbours_Å": {"Pd–O": 2.01, "Ag–O": 2.47}, "neighbours": {"Ag": "3 O at 2.47 Å and 3 Pd at 2.80 Å", "Pd1": "6 O at 2.06 Å [PdO₆ octahedron, angles 81 to 99°]", "Pd2": "4 O at 2.01 Å, 2 Ag at 2.80 Å and 6 Pd at 3.07 Å", "O": "3 Pd (2 at 2.01 and 1 at 2.06 Å) and 1 Ag at 2.47 Å"}, "shortest_distances_of_other_pairs_Å": {"Ag–Ag": 3.59}, "lowest_mixture_of_other_formulas": [{"formula": "AgPdO2", "space_group": "P2/m", "share_of_atoms": 0.667, "formation_energy_eV_per_atom": -0.437, "structure_is_from": "the Materials Project"}, {"formula": "PdO", "space_group": "P4_2/mmc", "share_of_atoms": 0.333, "formation_energy_eV_per_atom": -0.586, "structure_is_from": "the Materials Project"}], "energy_above_that_mixture_meV_per_atom": 54}, "structure": {"cell": {"a": 6.131, "c": 4.912}, "sites": [["Ag", "2d", "1/3", "2/3", 0.4412], ["Pd", "1a", 0, 0, 0], ["Pd", "3e", 0.5, 0, 0], ["O", "6i", 0.17, 0.83, 0.7986]], "relaxed_in": "r²SCAN", "before_relaxation": {"source": "a calculated one from the Alexandria database", "space_group": "P-3m1", "cell": {"a": 6.248, "c": 4.992}, "sites": [["Ag", "2d", "1/3", "2/3", 0.4403], ["Pd", "1a", 0, 0, 0], ["Pd", "3e", 0.5, 0, 0], ["O", "6i", 0.1713, 0.8287, 0.8016]]}}, "notes_on_the_results": {"notes": ["With a gap as narrow as this crystal's, r²SCAN can put the wrong valley lowest, as it does in Ge.", "Through its 3 O, Ag shares edges with 3 Pd, and corners with 3 Pd. Through its 6 O, Pd1 shares edges with 6 Pd, and corners with 6 Ag. Through its 4 O, Pd2 shares edges with 2 Ag and 2 Pd, and corners with 4 Pd (Pd–O–Pd 99°).", "No lower state came from starting with parallel or opposed spins.", "The band gap is indirect, from a point near k = (0, 0, 0.24) to L. The least direct gap lies at L. Here k is in the reciprocal axes of the conventional cell."]}, "run_times": {"relaxation_and_ground_state": ["The learned potential PET-MAD, first guess at the structure, which DFT may not use (12 atoms): 9 s on 4 vCPUs (AMD EPYC).", "r²SCAN single point, 8 runs (12 atoms): from 7 s (144 k-points, light settings) to 16 s (150 k-points, spin-polarised, light settings) on 4 vCPUs (AMD EPYC), summing to 85 s.", "r²SCAN single point, 3 runs (24 atoms, spin-polarised, light settings): from 9 s (75 k-points) to 14 s (72 k-points) on 16 vCPUs (AMD EPYC), summing to 37 s.", "r²SCAN relaxation (12 atoms, 150 k-points, 5 steps): 15 s on 4 vCPUs (AMD EPYC).", "r²SCAN single point with band energies (12 atoms, 175 k-points, bands at 118 k-points): 8 s on 16 vCPUs (AMD EPYC).", "r²SCAN single point with band energies, 2 runs (12 atoms, 175 k-points): 12 s (bands at 21 k-points) and 13 s (bands at 34 k-points) on 4 vCPUs (AMD EPYC).", "Together these used 21 vCPU-minutes."]}}